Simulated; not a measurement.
{"formula": "Ca2RhIr3As4", "space_group": "P-4m2", "property": "orbital make-up of the electronic states", "method": {"name": "r²SCAN, with Löwdin's projections of the states", "program": "our DFT code", "known_error": "In our tests on 61 crystals, our DFT code and VASP agreed within 0.05 eV on a centre and 1 point on a share nine times in ten, but another choice of orbitals often changes a share by 10 to 60% of itself, and typically moves a centre by 0.1 eV, or by 0.3 for an early metal's d and 0.7 for a metal's p."}, "notes": ["Our DFT code projects the states on free atoms' orbitals, made orthogonal by Löwdin's method, and our own script averages over energy, so counts and shares are approximate.", "A shell's centre is the mean energy of the middle 80% of its filled states, over all its element's atoms, and its marks are the means around their 10% and 90% points. Its count includes its share of the bonds, so a formally empty shell has one too.", "Energies are from the Fermi level, and states are counted down to −12 eV, or −17 for As 4s and As 4p. A shell may have gaps between its marks, so its centre is a mean and needn't be a level. Weight in a distant band can pull a mark far out, and the centre too.", "Densities of states are of both spins, and are converged to about 5%, except beside narrow peaks and in dips. Those at the Fermi level are averaged over about 0.1 eV, so beside a steep edge they take in its tail.", "The rest of the states lies in shells that aren't named, such as most elements' outer s, or in no orbital, as between the atoms. Most metals' empty p shells aren't projected on, so their neighbours' counts and shares take in part of that weight.", "The empty d shell of Ca is projected on for the shares, and not for the counts.", "The d shell of Ca is wide enough to take in part of the neighbours' states, so its weight at the Fermi level can be too high.", "These states are calculated without spin–orbit coupling, which would split Ir 5d."], "values": {"filled_shells": {"Rh 4d": {"electrons_per_atom": 8.3, "centre_eV": -2.97, "lower_mark_eV": -5.3, "upper_mark_eV": -1.4}, "Ir 5d": {"electrons_per_atom": 8.0, "centre_eV": -3.34, "lower_mark_eV": -5.9, "upper_mark_eV": -1.3}, "As 4s": {"electrons_per_atom": 1.6, "centre_eV": -12.37, "lower_mark_eV": -13.7, "upper_mark_eV": -6.7}, "As 4p": {"electrons_per_atom": 3.7, "centre_eV": -4.82, "lower_mark_eV": -7.0, "upper_mark_eV": -1.0}}, "states_at_the_fermi_level_per_eV_per_atom": 0.42, "mean_states_per_eV_per_atom_in_ranges_from_the_fermi_level": {"−1.5 to 0 eV": 0.47, "−0.3 to 0 eV": 0.35, "0 to 0.3 eV": 0.56, "0 to 1.5 eV": 0.42}, "shares_at_the_fermi_level_percent": {"Ir 5d": 33, "As 4p": 27, "Rh 4d": 20, "Ca 3d": 11, "As 4s": 2, "the rest": 7}, "states_at_the_fermi_level_per_eV_per_atom_of_its_element": {"Ca 3d": 0.24, "Rh 4d": 0.85, "Ir 5d": 0.46, "As 4s": 0.026, "As 4p": 0.28}}, "structure": {"cell": {"a": 4.267, "c": 9.901}, "sites": [["Ca", "2g", 0, 0.5, 0.2569], ["Rh", "1a", 0, 0, 0], ["Ir", "1b", 0.5, 0.5, 0], ["Ir", "2g", 0, 0.5, 0.6194], ["As", "1c", 0.5, 0.5, 0.5], ["As", "1d", 0, 0, 0.5], ["As", "2g", 0, 0.5, 0.864]], "relaxed_in": "r²SCAN", "starting_structure": "a calculated one from the Alexandria database"}, "ground_state": {"method": "r²SCAN", "program": "our DFT code", "energy_above_hull_meV_per_atom": 56, "magnetic_order": "none"}, "notes_on_the_results": {"notes": ["Within 1.5 eV of the Fermi level the density of states, per eV and atom and averaged over about 0.1 eV, is highest (0.68) at +0.50 eV. It stays above half of that from −0.18 to +0.78 eV. Within 1.5 eV of the Fermi level it is lowest (0.22) at +1.30 eV."]}, "run_times": {"this_property": ["Our DFT code, r²SCAN single point with density of states, 2 runs (10 atoms, 256 k-points, 1,575-point k-mesh for the density of states): 26 to 34 s each on 16 vCPUs (AMD EPYC).", "Of these, the runs added for the analysis of the shells (methods run: r²SCAN) used 6.9 vCPU-minutes.", "Of these, the runs added for the analysis of the Fermi level (methods run: r²SCAN) used 9.1 vCPU-minutes.", "A calculation may also rest on runs that weren't added for it."]}}